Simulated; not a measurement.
{"film": "amorphous Zr₂Al₂O₇", "guest": "Ag", "charge": "0", "method": "Plane-wave PAW DFT in our DFT code, at Γ, in fixed periodic cells with one added atom of the guest. Many starts were proposed by a learned potential, and r²SCAN found every structure here, with a cutoff of 330 eV, coarse grids and a held total spin. Energies are single points at those structures, with a free spin and the program's search for lower electronic states, in r²SCAN, r²SCAN+rVV10 and PBEsol at 570 eV, and in HSE06 and DD-PBE0 at 510 eV. (The cutoffs are smooth, and the program's warnings quote their upper ends, 10% higher.) Another method may prefer another site, spin or path than r²SCAN's. DD-PBE0 is PBE0 with 1/ε∞ of exact exchange, here 0.26. A full shell with a wide gap was tested for a magnetic state only in r²SCAN. There is no spin–orbit coupling, and no thermal or zero-point term. A cell's highest filled and lowest empty Kohn–Sham levels are given where they lie at the guest, shifted for its images, which can put them outside the gap.", "cells": "The film is modelled by 6 periodic cells, with no surface, which were chosen from 8 for a low energy and a wide gap. First the learned potential PET-MAD-S 1.6 quenched them from the melt at a median rate of about 60 K/ps, with springs to keep hot anions from pairing. r²SCAN, in an earlier build of our DFT code, then aged each by keeping whichever of over 100 local disturbances lowered it, and r²SCAN+rVV10 relaxed it to zero stress. This record uses 2 of them.", "check_against_measurements": "This film and charge haven't been checked. In the method's main check, which it missed, singly charged ions' barriers in SiO₂ and As₂Se₃ were about a quarter too low. Six looser comparisons were from 56% too low to 31% too high, and four disputed or doubtful measurements were missed by factors of 2 to 9.", "known_errors": "Cells' barriers scatter by a median 21% of their mean. A missed chain leaves a barrier too high, and a missed site too low. Searched twice as hard from another seed, 11 barriers under 2.8 eV moved by a mean of 7% (37% at worst). Higher ones are usually too high: 11 moved by a mean of 12% (39% at worst), mostly downwards. The RPA, at r²SCAN's structures, differed from 113 full shells' barriers by a mean of 4%, and VASP's r²SCAN from 14 barriers by 1%. In cells four times as large, 9 barriers at charge +1 moved by a mean of 1.4%, and 3 other saddles weren't found again. Real films have rarer and deeper traps, and other defects, than a few small cells do.", "film_alone": {"atoms_in_a_cell": {"Al": 20, "O": 70, "Zr": 20}, "density_g_per_cm3": 4.74, "r²SCAN_permittivity_at_Γ_as_a_median_of_three_cells": {"static": 15.85, "optical": 3.91}, "gap_at_Γ_eV": {"r²SCAN": 4.27, "r²SCAN+rVV10": 4.26, "PBEsol": 3.74, "HSE06": 5.4, "DD-PBE0": 6.26}}, "definitions": "A cell's barrier is the highest top on the lowest chain of hops found that takes the guest from its lowest site to a site at least 10 Å away, and counts from the lowest site. The search, in r²SCAN, pulled the guest from the low sites in many directions, ran elastic bands between some of them, converged the saddles that mattered, and relaxed to both sides of each. The other methods were run only at the first site and r²SCAN's one or two highest tops, so they can miss their own highest. It's that atom's own barrier, with no field and no other defect. The charge is the whole cell's, and the barrier has no correction for its images. The film's strain energy is that of its atoms as they stand, with the guest taken away, over the untouched film. Its lasting change compares the last site with the first, each emptied and relaxed. Two of the film's atoms count as bonded up to 0.33 Å over their covalent radii's sum, unless both are Si, Ge, B or P and they share two or more N, O or C neighbours. A bond is listed as broken or made only if their distance also changes by over 0.5 Å, and a metal's contacts with metals, Si or Ge aren't listed.", "this_charge's_mean_energy_over_the_stablest_at_mid-gap_eV": {"r²SCAN": 1.3, "HSE06": 1.75}, "mean_barrier_eV": {"r²SCAN+rVV10": 2.51, "HSE06": 2.4, "DD-PBE0": 2.41}, "methods_spread_percent_of_r²SCAN's": 9, "methods_agree_on_the_cells'_order": true, "rates": {"about": "log₁₀ of the rate a second of such a move, from each method's mean barrier, with an assumed prefactor of 10¹³ a second, no field, and the film and the charge unchanged. An error of 0.2 eV is 1.5 powers of ten at 400 °C.", "100 °C": {"r²SCAN": -20.6, "r²SCAN+rVV10": -20.9, "PBEsol": -17.9, "HSE06": -19.4, "DD-PBE0": -19.5, "r²SCAN's_slowest_and_fastest_cells": [-23.2, -17.9]}, "400 °C": {"r²SCAN": -5.6, "r²SCAN+rVV10": -5.8, "PBEsol": -4.1, "HSE06": -5.0, "DD-PBE0": -5.0, "r²SCAN's_slowest_and_fastest_cells": [-7.1, -4.1]}}, "by_cell": {"cell 1": {"search": "20 paths that a learned potential proposed, 799 pulls and 39 bands met 187 sites and 69 converged saddles, in 22,542 force calls, of which the last 3,755 gained little or nothing. It had gone on from a lower site that was found after it first ended.", "barrier_eV": {"r²SCAN+rVV10": 2.33, "PBEsol": 2.08, "HSE06": 2.16, "DD-PBE0": 2.18}, "r²SCAN": {"lowest_site": {"film's_bonds_changed": {"broken": {"Al–O": 7, "Zr–O": 11}, "made": {"Al–O": 15, "Zr–O": 14}}, "neighbours_Å": "O 2.32, O 2.47, O 2.53, O 2.57, Zr 2.92", "guest's_Bader_charge_e": 0.38, "cell's_moment_μB": 1.0, "guest's_Hirshfeld_moment_μB": 0.25, "highest_filled_level": {"over_the_film's_valence_edge_eV": 3.02, "share_on_the_guest": 0.29}, "film's_strain_energy_eV": 2.1, "atoms_within_3.6_Å_of_the_guest_xyz": "O 1.45 -1.12 -1.42; O -1.98 -1.47 0.08; O -0.73 1.46 -1.93; O -1.95 1.55 0.65; O 0.59 -2.36 1.23; Zr 2.09 1.61 1.25; Al 1.57 -2.50 -0.27; O 0.56 2.94 0.19; Al -2.38 1.62 -1.12; O 0.37 1.82 2.55; Zr -1.50 -2.11 1.91; Al -0.78 2.85 1.52; O 3.33 0.65 -0.42; O 2.62 -0.22 2.20; O -0.17 -0.97 3.29; O 0.21 -3.24 -1.22; Al -0.16 3.19 -1.65"}, "highest_top": {"distance_from_the_lowest_site_Å": 10.2, "film's_bonds_changed_since_then": {"broken": {"Al–O": 15, "Zr–O": 15}, "made": {"Al–O": 7, "Zr–O": 12}}, "neighbours_Å": "O 2.21, O 2.22, O 2.30, O 2.43, O 2.58, Zr 2.58, Zr 2.71", "guest's_Bader_charge_e": 0.18, "cell's_moment_μB": 1.0, "guest's_Hirshfeld_moment_μB": 0.24, "highest_filled_level": {"over_the_film's_valence_edge_eV": 3.29, "share_on_the_guest": 0.28}, "lowest_empty_level": {"over_the_film's_valence_edge_eV": 4.01, "share_on_the_guest": 0.22}, "film's_strain_energy_eV": 1.59, "atoms_within_3.6_Å_of_the_guest_xyz": "O -0.16 -0.43 2.16; O -0.67 2.11 0.22; O -0.02 0.46 -2.25; O -1.94 -1.27 -0.73; O 0.41 -2.47 0.60; Zr 1.75 -1.62 -0.99; Al -0.90 1.91 -1.54; Zr 0.16 1.64 2.14; Al -1.36 -2.44 0.47; O 2.68 -1.06 0.75; O 0.25 -2.39 -2.12; Zr -1.33 -1.10 -2.86; O -2.63 1.66 -1.27; Zr 1.55 -1.95 2.34; Al 1.60 0.67 -3.05; O 2.99 -0.15 -1.90; O 2.02 2.07 -2.08"}, "hops": [{"top_eV": 1.76, "top_is": "the highest point of a pull or a band, as no saddle converged", "neighbours_at_the_top_Å": "O 2.16, O 2.24, O 2.35, O 2.43, Al 2.73", "next_site_eV": 1.46, "neighbours_there_Å": "O 2.20, O 2.24, O 2.26, O 2.27, Al 2.47", "guest_moves_Å": 1.8, "film's_largest_move_Å": 1.7, "lesser_sites_passed": 4}, {"top_eV": 2.25, "next_site_eV": 1.28, "neighbours_there_Å": "O 2.34, O 2.40, O 2.60, Al 2.62, Al 2.65, O 2.70, Zr 2.86, Zr 3.03", "guest_moves_Å": 4.1, "film's_largest_move_Å": 0.9, "lesser_sites_passed": 2}, {"top_eV": 2.27, "neighbours_at_the_top_Å": "O 2.13, O 2.21, O 2.27, Al 2.56, O 2.62, O 2.63, Zr 2.69", "next_site_eV": 1.02, "neighbours_there_Å": "O 2.10, O 2.23, O 2.41, O 2.60, O 2.65, O 2.65, Zr 2.94", "guest_moves_Å": 3.9, "film's_largest_move_Å": 0.8, "lesser_sites_passed": 1}, {"top_eV": 1.9, "neighbours_at_the_top_Å": "O 2.12, O 2.44, O 2.46, Zr 2.47, Al 2.48, O 2.53, Zr 2.87", "next_site_eV": 1.49, "neighbours_there_Å": "O 2.08, O 2.28, O 2.31, O 2.46, O 2.69, Zr 2.69, Zr 2.74, Zr 2.76", "guest_moves_Å": 3.7, "film's_largest_move_Å": 0.6, "lesser_sites_passed": 1}, {"top_eV": 1.91, "neighbours_at_the_top_Å": "O 2.09, O 2.31, O 2.37, O 2.51, Zr 2.70, Zr 2.73, Zr 2.85", "next_site_eV": 1.36, "neighbours_there_Å": "O 2.16, O 2.31, O 2.33, O 2.60, O 2.62, O 2.71, Zr 2.71, Zr 2.75", "guest_moves_Å": 0.5, "film's_largest_move_Å": 1.1}, {"neighbours_at_the_top_Å": "O 2.21, O 2.22, O 2.30, O 2.43, O 2.58, Zr 2.58, Zr 2.71", "next_site_eV": 0.6, "neighbours_there_Å": "O 2.27, O 2.40, O 2.44, Al 2.58, O 2.70, Zr 2.72", "guest_moves_Å": 4.1, "film's_largest_move_Å": 0.9, "lesser_sites_passed": 2}], "film's_bonds_changed_at_the_end": {"broken": {"Al–O": 15, "Zr–O": 14}, "made": {"Al–O": 7, "Zr–O": 11}}, "lasting_change_in_the_film_eV": -1.47}}, "cell 2": {"search": "155 pulls and 7 bands met 58 sites and 14 converged saddles, in 4,890 force calls, of which the last 4,057 gained little or nothing.", "barrier_eV": {"r²SCAN": 2.68, "r²SCAN+rVV10": 2.7, "PBEsol": 2.51, "HSE06": 2.63, "DD-PBE0": 2.64}, "r²SCAN": {"lowest_site": {"film's_bonds_changed": {"broken": {"Al–O": 1, "Zr–O": 3}, "made": {"Al–O": 2, "Zr–O": 3}}, "neighbours_Å": "O 2.21, O 2.26, O 2.31, O 2.34", "guest's_Bader_charge_e": 0.65, "cell's_moment_μB": 1.0, "film's_strain_energy_eV": 2.01, "atoms_within_3.6_Å_of_the_guest_xyz": "O 1.29 -1.76 0.32; O 0.32 2.06 -0.89; O -2.11 -0.92 0.00; O -1.09 1.44 1.50; Zr 1.02 -2.06 -1.77; O -0.43 0.62 -2.82; Al -0.41 2.87 0.73; O 2.13 -0.35 -2.10; O -0.52 -1.11 2.83; O 2.26 -0.26 2.36; O 2.97 1.39 0.26; Al 1.30 1.11 -2.89; Zr -2.11 0.27 2.63; Al 2.87 -1.38 1.20; O -0.82 -1.95 -2.70; Al -3.45 0.21 -0.19; O 1.36 2.98 1.16; O -2.88 1.37 -1.40; Zr -1.34 2.46 -2.20; Al 2.10 2.84 -0.53"}, "highest_top": {"distance_from_the_lowest_site_Å": 6.3, "film's_bonds_changed_since_then": {"broken": {"Al–O": 1, "Zr–O": 1}, "made": {"Zr–O": 1}}, "neighbours_Å": "O 2.05, O 2.16, O 2.24, O 2.32, O 2.61, O 2.69", "guest's_Bader_charge_e": 0.56, "cell's_moment_μB": 1.0, "film's_strain_energy_eV": 2.76, "atoms_within_3.6_Å_of_the_guest_xyz": "O -1.88 0.76 0.30; O 0.38 -2.11 -0.29; O 2.10 0.12 -0.77; O 0.21 1.89 1.32; O 1.98 -0.80 1.51; Al -1.14 2.38 0.18; Al 2.10 -1.62 -0.13; O -0.49 0.33 -2.62; Zr 0.02 -1.69 -2.34; Zr 2.40 1.30 1.17; O -1.92 -1.61 -1.65; Al -0.85 -2.90 0.70; Zr -2.65 0.46 -1.70; O -1.31 0.07 2.93; Zr -2.91 -0.41 1.61; O -1.95 2.42 -1.52; O -2.51 -2.24 0.93; Al -0.09 1.70 3.12"}, "hops": [{"top_eV": 2.54, "neighbours_at_the_top_Å": "O 2.14, O 2.20, O 2.20, O 2.45, O 2.52, Zr 2.62", "next_site_eV": 1.87, "neighbours_there_Å": "O 2.18, O 2.21, O 2.39, O 2.46, Al 2.47, O 2.56", "guest_moves_Å": 5.0, "film's_largest_move_Å": 0.7}, {"top_eV": 2.68, "neighbours_at_the_top_Å": "O 2.05, O 2.16, O 2.24, O 2.32, O 2.61, O 2.69", "next_site_eV": 1.47, "guest_moves_Å": 3.8, "film's_largest_move_Å": 0.5}, {"top_eV": 2.28, "neighbours_at_the_top_Å": "O 2.04, O 2.07, O 2.48, O 2.62, Zr 2.67", "next_site_eV": 1.36, "neighbours_there_Å": "O 2.31, O 2.36, O 2.42, O 2.44, O 2.51", "guest_moves_Å": 3.6, "film's_largest_move_Å": 0.6, "lesser_sites_passed": 1}, {"top_eV": 2.45, "neighbours_at_the_top_Å": "O 2.09, O 2.12, Al 2.45, O 2.51, O 2.61, O 2.65, O 2.67", "next_site_eV": 1.93, "neighbours_there_Å": "O 2.15, O 2.17, O 2.35, O 2.48, O 2.54, O 2.61, Zr 2.80", "guest_moves_Å": 3.1, "film's_largest_move_Å": 0.4}], "film's_bonds_changed_at_the_end": {"broken": {"Al–O": 2, "Zr–O": 2}, "made": {"Zr–O": 2}}, "lasting_change_in_the_film_eV": -0.47}}}, "doubts": ["Some of these results are doubtful; see the notes after them."], "notes_on_the_results": {"doubts": ["At the lowest site in cell 2, in r²SCAN, r²SCAN+rVV10, PBEsol, HSE06 and DD-PBE0, an electron lies in the film, away from the guest.", "At the highest top in cell 2, in r²SCAN, r²SCAN+rVV10, PBEsol, HSE06 and DD-PBE0, an electron lies in the film, away from the guest."]}, "run_times": ["further relaxations at one charge, in r²SCAN at the searches' cutoff, in our DFT code, 2 runs (111 atoms): 70 to 81 s each on one H100.", "a stretch of the search for hops, in r²SCAN at the searches' cutoff, in our DFT code, 5 runs (111 atoms): 483 to 2,324 s each on one H100.", "searches for saddles and their ends with a learned potential, and not DFT, 4 runs (111 atoms): 359 to 401 s each on one shared H100.", "saddles from proposed paths, in r²SCAN at the searches' cutoff, in our DFT code, 2 runs (111 atoms): 214 to 359 s each on one H100.", "bands that could complete a lower chain, in r²SCAN at the searches' cutoff, in our DFT code, 2 runs (111 atoms): 43 to 82 s each on one H100.", "relaxations of the film with the guest taken out, in r²SCAN at the searches' cutoff, in our DFT code, 3 runs (110 atoms): 166 to 188 s each on 4 vCPUs (AMD EPYC 9755).", "single points in r²SCAN, with the search for lower states, in our DFT code, 9 runs (110 to 111 atoms): 68 to 1,104 s each on 8 vCPUs (AMD EPYC 9755).", "single points in r²SCAN, then r²SCAN+rVV10, then PBEsol, with the search for lower states, in our DFT code, 6 runs (111 atoms): 261 to 372 s each on 8 vCPUs (AMD EPYC 9755).", "single points in HSE06, then DD-PBE0, with the search for lower states, in our DFT code, 6 runs (111 atoms): 28 to 41 s each on one H100."]}